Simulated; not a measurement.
{"formula": "TiNbCu", "space_group": "P2_1/m", "property": "Bader charges", "method": {"name": "r²SCAN, with Bader's analysis of the density", "program": "our DFT code", "known_error": "In our tests on over 100 crystals, our DFT code's and VASP's mean charges of an element differed by 0.01 e in the median, and by about 0.3 e at most, in perchlorates, where our DFT code's match a calculation with all the electrons."}, "notes": ["A Bader charge is not an oxidation state: in a salt it's usually smaller, and in an alloy it also counts how the atoms share the space.", "Our own script averages the atoms' charges, and gives any maximum of the density on a bond between two like atoms of a non-metal or metalloid to those atoms.", "Electrons between the atoms, as in an electride, count as an atom's unless the density has a maximum there.", "The remaining notes are on the crystal's structure and ground state.", "r²SCAN can give a metal moments that are too large, or that the real one lacks, and can choose the wrong order."], "caution": "The crystal's structure or ground state is in some doubt; see the notes after the results.", "structure": {"cell": {"a": 2.797, "b": 4.387, "c": 7.625, "beta": 96.01}, "sites": [["Ti", "2e", 0.0082, 0.25, 0.2085], ["Nb", "2e", 0.6737, 0.25, 0.5784], ["Cu", "2e", 0.4481, 0.25, 0.9104]], "relaxed_in": "r²SCAN", "starting_structure": "a calculated one from the Alexandria database"}, "values": {"mean_charges_e": {"Ti": 1.1, "Nb": -0.19, "Cu": -0.91}, "mean_basin_volumes_Å3": {"Ti": 11.6, "Nb": 18.7, "Cu": 16.2}}, "ground_state": {"method": "r²SCAN", "program": "our DFT code", "energy_above_hull_meV_per_atom": 74, "magnetic_order": "ferromagnetic", "kind_of_order_is_decided_in_this_method": false}, "notes_on_the_results": {"notes": ["The remaining notes are on the crystal's structure and ground state.", "Another structure of this formula, one from Alexandria in space group P4/nmm, lies 53 meV per atom below the crystal.", "The magnetic order is undecided, since the lowest states are too close to rank with confidence."]}, "run_times": {"this_property": ["Our DFT code, r²SCAN single point with Bader charges (6 atoms, 1,008 k-points, spin-polarised): 59 s on 16 vCPUs (Intel Xeon)."]}}